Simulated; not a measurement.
{"formula": "ScNi", "space_group": "Cmcm", "property": "relaxed structure and formation energy", "method": {"name": "r²SCAN", "program": "dft", "known_error": "On alloys and other crystals with few anions or none in our tests, it missed measured formation enthalpies by 0.05 eV per atom and volumes by 1.5% on average. Its competing phases and elements may have used any of our builds. Put on one zero, their energies agreed within 0.13 meV per atom in nine of ten, but about one magnetic run in fifty ended in another state."}, "notes": ["A learned potential took the relaxation's first steps, and DFT finished it. No distortion of lower symmetry was looked for, except any that an order of spins or orbitals brings, so the crystal may be unstable against one.", "The hull is built from a list of measured and predicted phases of these elements, in the same method. Most of those were relaxed by a learned potential and then loosely by DFT, which in a few left the potential's cell as it was.", "In our tests the cohesive energies of 22 transition metals missed by 0.4 eV per atom on average, and a compound carries its elements' errors in proportion.", "The states at the Fermi level are averaged over about 0.1 eV.", "The formation energy is relative to hcp Sc (ferromagnetic in r²SCAN, unlike the real metal; the moments lower that metal by about 40 meV per Sc atom) and ferromagnetic fcc Ni."], "structure": {"cell": {"a": 3.351, "b": 9.387, "c": 4.148}, "sites": [["Sc", "4c", 0, 0.1399, 0.25], ["Ni", "4c", 0, 0.424, 0.25]], "relaxed_in": "r²SCAN", "before_relaxation": {"source": "a calculated one from the Alexandria database", "space_group": "Cmcm", "cell": {"a": 3.434, "b": 9.516, "c": 4.079}, "sites": [["Sc", "4c", 0, 0.141, 0.25], ["Ni", "4c", 0, 0.4237, 0.25]]}}, "values": {"formation_energy_eV_per_atom": -0.439, "energy_above_hull_meV_per_atom": 27, "cohesive_energy_eV_per_atom": 4.78, "band_gap_eV": 0.0, "states_at_fermi_level_per_eV_per_atom": 0.72, "unenhanced_sommerfeld_coefficient_mJ_per_K2_per_mol_of_atoms": 1.71, "density_g_per_cm3": 5.28, "volume_Å3_per_atom": 16.31, "magnetic_order": "none", "dimensions_of_bonding": 3, "is_polar": false, "nearest_neighbours_Å": {"Ni–Ni": 2.52, "Sc–Ni": 2.63}, "neighbours": {"Sc": "7 Ni (2 at 2.63, 1 at 2.67 and 4 at 2.73 Å) and 8 Sc (4 at 3.35 and 4 at 3.37 Å)", "Ni": "2 Ni at 2.52 Å and 7 Sc (2 at 2.63, 1 at 2.67 and 4 at 2.73 Å)"}, "lowest_mixture_of_other_formulas": [{"formula": "Sc6Ni5", "space_group": "Immm", "share_of_atoms": 0.786, "formation_energy_eV_per_atom": -0.399, "structure_is_from": "Alexandria"}, {"formula": "ScNi2", "space_group": "Fd-3m", "share_of_atoms": 0.214, "formation_energy_eV_per_atom": -0.488, "structure_is_from": "the Materials Project"}], "energy_above_that_mixture_meV_per_atom": -21}, "measured": ["Measured on ScNi (phase not stated): formation enthalpy -89.3 kJ/mol (298 K, high temperature calorimetry).", "Measured on ScNi (Pm-3m): formation enthalpy -0.463 eV per atom (give or take 0.024, by direct synthesis calorimetry).", "Measured on ScNi (Pm-3m): formation enthalpy -89.3 kJ/mol, or -0.463 eV per atom (give or take 0.024, by direct synthesis calorimetry).", "Measured on ScNi (Pm-3m): volume 15.94 Å³/atom (diffraction)."], "notes_on_the_results": {"notes": ["The crystal lies 27 meV per atom above another structure of this formula, a measured one (COD 1523178) in space group Pm-3m. That structure has a formation energy of −0.466 eV per atom and 15.5 Å³ per atom, and is listed with 2 atoms in its primitive cell. On its own mesh of k-points, that structure's gap is zero in r²SCAN.", "No lower state came from starting with parallel or opposed spins."]}, "run_times": {"relaxation_and_ground_state": ["The learned potential PET-OMat, first guess at the structure, which DFT may not use (4 atoms): 12 s on 4 vCPUs (AMD EPYC).", "r²SCAN single point, 10 runs: from 7 s (4 atoms, 480 k-points, light settings) to 43 s (8 atoms, 240 k-points, spin-polarised, light settings) on 4 vCPUs (Intel Xeon), summing to 3.4 min.", "r²SCAN relaxation (4 atoms, 576 k-points, 6 steps): 18 s on 4 vCPUs (Intel Xeon).", "r²SCAN relaxation (4 atoms, 3,300 k-points, 7 steps): 45 s on 16 vCPUs (Intel Xeon).", "r²SCAN single point with band energies (4 atoms, 756 k-points, bands at 509 k-points): 21 s on 4 vCPUs (Intel Xeon).", "Together these used 29 vCPU-minutes."]}}